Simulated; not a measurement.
{"formula": "Y(SO4)(OH)", "space_group": "P2_1/c", "property": "spin–orbit splittings at the band edges", "method": {"name": "r²SCAN with spin–orbit coupling", "program": "dft", "known_error": "In our tests on 11 semiconductors with no atom heavier than tellurium, r²SCAN's split-off energies were typically 5% under the measured ones (in Carrier and Wei, arXiv:cond-mat/0403409), while its gaps are usually too narrow, and its spin splittings have had only one test against measurement (Sakano et al., arXiv:1205.3005)."}, "notes": ["The bands, and so the gap, were made self-consistent with spin–orbit coupling, with no atom moved.", "The crystal has an inversion, which with time reversal keeps every level twofold, so no band's spins are split.", "Coordinates of k are in the reciprocal axes of the conventional cell.", "The remaining notes are on the crystal's structure and ground state.", "The gap in r²SCAN is typically 20 to 30% too narrow, by our tests."], "structure": {"cell": {"a": 7.966, "b": 10.943, "c": 10.993, "beta": 132.37}, "sites": [["Y", "4e", 0.2118, 0.0622, 0.3726], ["Y", "4e", 0.2787, 0.575, 0.5904], ["H", "4e", 0.0446, 0.1189, 0.8803], ["H", "4e", 0.4493, 0.5873, 0.1427], ["S", "4e", 0.1339, 0.1704, 0.6349], ["S", "4e", 0.4104, 0.6914, 0.3666], ["O", "4e", 0.0298, 0.5446, 0.6301], ["O", "4e", 0.0484, 0.5948, 0.902], ["O", "4e", 0.0977, 0.2004, 0.1576], ["O", "4e", 0.1243, 0.171, 0.4966], ["O", "4e", 0.2318, 0.6278, 0.3513], ["O", "4e", 0.3186, 0.7389, 0.2059], ["O", "4e", 0.3546, 0.1248, 0.7833], ["O", "4e", 0.4057, 0.1052, 0.072], ["O", "4e", 0.4857, 0.0124, 0.3572], ["O", "4e", 0.4956, 0.7059, 0.9815]], "relaxed_in": "r²SCAN", "starting_structure": "a measured one from the Crystallography Open Database"}, "values": {"r²SCAN_gap_without_the_coupling_eV": 6.27, "r²SCAN_gap_with_the_coupling_eV": 6.27, "valence_top_at": "Γ", "conduction_bottom_at": "zone-boundary point k = (0.5, 0, 0)", "valence_spin_splitting_meV": 0, "valence_spin_splitting_coefficient_α_eV_Å": 0, "conduction_spin_splitting_meV": 0, "conduction_spin_splitting_coefficient_α_eV_Å": 0}, "ground_state": {"method": "r²SCAN", "program": "dft", "energy_above_hull_meV_per_atom": 0, "magnetic_order": "none"}, "notes_on_the_results": {"notes": ["Without the coupling, neither edge is a threefold level that lies clear of the other bands, so no split-off energy is given."]}, "run_times": {"this_property": ["r²SCAN+SOC single point with band energies (64 atoms, 16 k-points, with a search for the band edges over many further k-points): 56 s on 16 vCPUs (AMD EPYC)."]}}